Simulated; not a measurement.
{"formula": "Ag3SF", "space_group": "P2_1/c", "property": "refractive index and optical absorption", "method": {"name": "r²SCAN by independent particles, moved to HSE06's gap, without excitons, local fields, phonons or spin–orbit coupling", "program": "dft", "known_error": "In our tests on 54 crystals with direct gaps over 1.2 eV, it missed the refractive index measured below the gap by 3% on average, while Abbe numbers were about a quarter too high, and absorption near the edge was often only half the measured."}, "notes": ["The onsets share the error of HSE06's gap. In our tests on 80 compounds of Cu or Ag, HSE06 missed the measured gap by 0.35 eV on average, and was usually too narrow.", "The remaining notes are on the crystal's structure and ground state.", "r²SCAN puts Cu's and Ag's filled d levels too high, so such a compound's gap is typically 0.6 to 1.1 eV too narrow, and can close."], "caution": "Some of these results are doubtful; see the notes after them.", "values": {"refractive_index_at_long_wavelengths": 2.86, "electronic_permittivity": 8.17, "refractive_index_at_589_nm": 3.39, "refractive_index_at_589_nm_by_polarisation": {"nearly perpendicular to the bc plane": 3.19, "along b": 3.4, "at 4° from c": 3.6}, "birefringence_at_long_wavelengths": 0.22, "birefringence_at_589_nm": 0.41, "abbe_number": null, "onset_of_direct_absorption_at_1_per_μm_eV": 1.39, "onset_above_band_gap_eV": 0.45, "onset_of_direct_absorption_at_10_per_μm_eV": 1.96, "direct_absorption_at_589_nm_per_μm": 15, "efficiency_of_an_ideal_solar_cell_0.5_μm_thick_by_direct_absorption_percent": 20.6}, "structure": {"cell": {"a": 6.659, "b": 6.384, "c": 9.204, "beta": 117.82}, "sites": [["Ag", "4e", 0.0272, 0.1049, 0.2517], ["Ag", "4e", 0.3019, 0.1903, 0.0632], ["Ag", "4e", 0.3685, 0.6224, 0.0403], ["S", "4e", 0.3024, 0.1127, 0.7952], ["F", "4e", 0.151, 0.6523, 0.5854]], "relaxed_in": "r²SCAN", "starting_structure": "a calculated one from the Alexandria database"}, "ground_state": {"method": "r²SCAN", "program": "dft", "energy_above_hull_meV_per_atom": 7, "magnetic_order": "none"}, "notes_on_the_results": {"notes": ["Every transition is moved up by 0.52 eV, which makes the least direct gap 0.93 eV, as in HSE06. That is also its band gap.", "The transition across r²SCAN's least direct gap, at Γ, is forbidden or nearly so: its Kane energy 2|p|²/m is under 0.01 eV. The first transition at that point whose mean Kane energy is 1 eV or more lies 1.72 eV higher.", "Direct absorption that is under 1 per μm, but can still matter in a thick piece, begins at the least direct gap of 0.93 eV.", "Some polarisation reaches 1 per μm at 1.27 eV, and at 1.71 eV all of them do, a spread of 0.45 eV. The first polarisation lies along b and the last at 7° from a, 90° apart.", "Up to 8 eV, the mean ε₂, smoothed by 0.1 eV, has peaks of 8.7 at 2.9 eV and 7.2 at 4.6 eV.", "Light of 589 nm lies above the direct gap, so the index there is the real part of a complex one, which we haven't tested and which can change fast with the wavelength. The mean index doesn't rise from 656 nm to 486, where it is 3.44 and 3.32, so it has no Abbe number.", "Sunlight (AM1.5G) offers 51.7 mA/cm² above the band gap of 0.93 eV, of which a film 500 nm thick on a mirror, with no reflection at its front, absorbs 35.3. With only the radiative loss of a perfect absorber with that gap, a film's efficiency would be 20.6%. That is as uncertain as the absorption near the edge.", "The shift exceeds the gap that it corrects, so the strength of the absorption near the edge is uncertain."]}, "run_times": {"this_property": ["HSE06 single point, 2 runs (20 atoms, 48 k-points): 34 to 36 s each on 16 vCPUs (AMD EPYC).", "r²SCAN single point with independent-particle optics (20 atoms, 96 k-points, 210 bands, k·p interpolation between the k-points): 34 s on 16 vCPUs (AMD EPYC).", "r²SCAN single point with independent-particle optics (20 atoms, 96 k-points, 1 k-point for the optics, 24 empty bands): 18 s on 16 vCPUs (AMD EPYC).", "Together these used 33 vCPU-minutes."]}}